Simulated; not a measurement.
{"formula": "Hf2WGa2", "space_group": "P4/mbm", "property": "relaxed structure and formation energy", "method": {"name": "r²SCAN", "program": "dft", "known_error": "On alloys and other crystals with few anions or none in our tests, it missed measured formation enthalpies by 0.05 eV per atom and volumes by 1.5% on average. Its competing phases and elements may have used any of our builds. Put on one zero, their energies agreed within 0.13 meV per atom in nine of ten, but about one magnetic run in fifty ended in another state."}, "notes": ["A learned potential took the relaxation's first steps, and DFT finished it. No distortion of lower symmetry was looked for, except any that an order of spins or orbitals brings, so the crystal may be unstable against one.", "The values with spin–orbit coupling rest on a further run, with no atom moved. All the others leave it out.", "The hull is built from a list of measured and predicted phases of these elements, in the same method. Most of those were relaxed by a learned potential and then loosely by DFT, which in a few left the potential's cell as it was.", "In our tests the cohesive energies of 22 transition metals missed by 0.4 eV per atom on average, and a compound carries its elements' errors in proportion.", "The states at the Fermi level are averaged over about 0.1 eV.", "The formation energy is relative to hcp Hf, bcc W and α-Ga.", "Our list of phases has no other structure of this formula, so none was compared."], "structure": {"cell": {"a": 6.9, "c": 3.663}, "sites": [["Hf", "4g", 0.1785, 0.6785, 0], ["W", "2b", 0, 0, 0.5], ["Ga", "4h", 0.3739, 0.8739, 0.5]], "relaxed_in": "r²SCAN", "before_relaxation": {"source": "a calculated one from the Alexandria database", "space_group": "P4/mbm", "cell": {"a": 6.939, "c": 3.685}, "sites": [["Hf", "4g", 0.1782, 0.6782, 0], ["W", "2b", 0, 0, 0.5], ["Ga", "4h", 0.3735, 0.8735, 0.5]]}}, "values": {"formation_energy_eV_per_atom": -0.399, "energy_above_hull_meV_per_atom": 84, "cohesive_energy_eV_per_atom": 5.67, "band_gap_eV": 0.0, "states_at_fermi_level_per_eV_per_atom": 0.48, "unenhanced_sommerfeld_coefficient_mJ_per_K2_per_mol_of_atoms": 1.13, "density_g_per_cm3": 12.95, "volume_Å3_per_atom": 17.44, "magnetic_order": "none", "formation_energy_with_spin_orbit_eV_per_atom": -0.398, "band_gap_with_spin_orbit_eV": 0.0, "states_at_fermi_level_with_spin_orbit_per_eV_per_atom": 0.49, "dimensions_of_bonding": 3, "is_polar": false, "nearest_neighbours_Å": {"Ga–Ga": 2.46, "Hf–Ga": 2.64, "W–Ga": 2.72}, "neighbours": {"Hf": "6 Ga (2 at 2.64 and 4 at 2.81 Å), 4 W at 3.13 Å and 7 Hf (1 at 3.48, 4 at 3.59 and 2 at 3.66 Å)", "W": "4 Ga at 2.72 Å and 8 Hf at 3.13 Å [distorted cuboctahedron]", "Ga": "1 Ga at 2.46 Å, 6 Hf (2 at 2.64 and 4 at 2.81 Å) and 2 W at 2.72 Å"}, "shortest_distances_of_other_pairs_Å": {"W–W": 3.66}, "lowest_mixture_of_other_formulas": [{"formula": "HfGa", "space_group": "I4_1/amd", "share_of_atoms": 0.8, "formation_energy_eV_per_atom": -0.604, "structure_is_by_analogy": true}, {"formula": "W", "share_of_atoms": 0.2}], "energy_above_that_mixture_meV_per_atom": 84}, "notes_on_the_results": {"notes": ["The HfGa in the mixture lies 29 meV per atom below a measured form, which is in space group Pbcm (COD 1522450).", "No lower state came from starting with parallel or opposed spins."]}, "run_times": {"relaxation_and_ground_state": ["The learned potential PET-MAD, first guess at the structure, which DFT may not use (10 atoms): 11 s on 4 vCPUs (Intel Xeon).", "r²SCAN single point, 10 runs: from 8 s (10 atoms, 48 k-points, spin-polarised) to 63 s (20 atoms, 96 k-points, spin-polarised, light settings) on 4 vCPUs, summing to 4.8 min.", "r²SCAN single point, 2 runs (20 atoms, spin-polarised, light settings): 10 s (90 k-points) and 13 s (96 k-points) on 16 vCPUs (AMD EPYC).", "r²SCAN relaxation (10 atoms, 216 k-points, 5 steps): 32 s on 4 vCPUs (Intel Xeon).", "r²SCAN single point with band energies (10 atoms, 252 k-points, bands at 138 k-points): 13 s on 16 vCPUs (Intel Xeon).", "r²SCAN single point with density of states (10 atoms, 108 k-points, 864-point k-mesh for the density of states): 24 s on 4 vCPUs (Intel Xeon).", "r²SCAN+SOC single point with density of states (10 atoms, 108 k-points, 864-point k-mesh for the density of states): 32 s on 16 vCPUs (Intel Xeon).", "Together these used 42 vCPU-minutes."]}}